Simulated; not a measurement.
{"formula": "HfPd6Ge", "space_group": "Cmmm", "property": "Bader charges", "method": {"name": "r²SCAN, with Bader's analysis of the density", "program": "our DFT code", "known_error": "In our tests on over 100 crystals, our DFT code's and VASP's mean charges of an element differed by 0.01 e in the median, and by about 0.3 e at most, in perchlorates, where our DFT code's match a calculation with all the electrons."}, "notes": ["A Bader charge is not an oxidation state: in a salt it's usually smaller, and in an alloy it also counts how the atoms share the space.", "Our own script averages the atoms' charges, and gives any maximum of the density on a bond between two like atoms of a non-metal or metalloid to those atoms.", "Electrons between the atoms, as in an electride, count as an atom's unless the density has a maximum there.", "The values leave out spin–orbit coupling."], "structure": {"cell": {"a": 7.614, "b": 8.111, "c": 3.981}, "sites": [["Hf", "2a", 0, 0, 0], ["Pd", "4e", 0.25, 0.25, 0], ["Pd", "4h", 0.2778, 0, 0.5], ["Pd", "4j", 0, 0.2259, 0.5], ["Ge", "2b", 0.5, 0, 0]], "relaxed_in": "r²SCAN", "starting_structure": "a calculated one from the Alexandria database"}, "values": {"mean_charges_e": {"Hf": 1.84, "Pd": -0.38, "Ge": 0.46}, "mean_basin_volumes_Å3": {"Hf": 12.2, "Pd": 16.1, "Ge": 13.9}}, "ground_state": {"method": "r²SCAN", "program": "our DFT code", "energy_above_hull_meV_per_atom": 69, "magnetic_order": "none"}, "run_times": {"this_property": ["Our DFT code, r²SCAN single point with Bader charges (8 atoms, 792 k-points): 38 s on 4 vCPUs (AMD EPYC)."]}}